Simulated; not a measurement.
{"series": "elimination from an adsorbed fragment, as the face changes (reaction: SiH₂CH₃* + H* → SiH₂* + CH₄(g); crystal: Si; cover of the other sites: H)", "what_changes": "the face", "about": "These values are gathered from the members' own records, and the series may have further members that aren't given here. A pair of members is compared in the methods that have both. The methods disagree on it if two put it in opposite orders, each by more than any stated margin, and it's otherwise too close to tell if one is within that margin. Signs are counted likewise. A percentage is null where the mean size is within the margin. Agreement between methods doesn't show that they're right.", "quantities": [{"quantity": "the barrier from the lowest earlier minimum on the surface to the saddle, in eV", "methods_and_checks": ["Plane-wave PAW DFT on slabs in the DFT code, with no zero-point terms. A learned potential proposed the structures, r²SCAN+rVV10 converged them, and any other method is a single point on those. This sort of step hasn't been checked against measurements. Where 17 of our saddles' energies from the gas were set against experiments, mostly for small molecules on silicon and metals, r²SCAN+rVV10 was off by 0.38 eV on average (70% of their mean size), and too low in 16. On the same structures the error was 0.30 eV (55%) in rev-vdW-DF2, 0.28 eV (51%) in RPBE. RPBE has no dispersion term, so can put a state that dispersion binds, as it does a large adsorbed molecule, far too high. The methods' agreement is therefore also counted without it. A value “on a cluster” is a hybrid's on the slab, corrected to the named method on a cluster that is cut from it, and so isn't independent of that hybrid's."], "members": [{"member": "(001)-2×1 with rebonded SB steps, at two neighbouring rebonded atoms at a step's foot (Si–SiH₂CH₃ and Si–H)", "note": "Its own record lists a doubt.", "r²SCAN+rVV10": 2.95, "HSE06-D3(BJ)": 2.89, "rev-vdW-DF2": 2.76, "RPBE": 2.9, "ωB97M-V on a cluster": 3.12}, {"member": "(001)-2×1 with unrebonded SB steps, at two neighbouring atoms of a step's edge (Si–SiH₂CH₃ and Si–H)", "note": "Its own record lists a doubt.", "r²SCAN+rVV10": 2.93, "HSE06-D3(BJ)": 2.85, "rev-vdW-DF2": 2.78, "RPBE": 2.87, "ωB97M-V on a cluster": 3.09}, {"member": "(001)-2×1, at the two atoms of one dimer (Si–SiH₂CH₃ and Si–H)", "note": "Its own record lists a doubt.", "r²SCAN+rVV10": 2.87, "CCSD(T) on a cluster": 3.1, "HSE06-D3(BJ)": 2.8, "rev-vdW-DF2": 2.7, "RPBE": 2.79, "ωB97M-V": 3.06}], "agreement": {"margin": 0.03, "all methods but RPBE and ωB97M-V on a cluster and CCSD(T) on a cluster": {"on_each_member's_sign": {"agree": 3, "disagree": 0}, "on_each_pair's_order": {"agree": 2, "disagree": 0, "too_close_to_tell": 1}}, "all methods": {"on_each_member's_sign": {"agree": 3, "disagree": 0}, "on_each_pair's_order": {"agree": 2, "disagree": 0, "too_close_to_tell": 1}}, "HSE06-D3(BJ) against r²SCAN+rVV10": {"on_each_member's_sign": {"agree": 3, "disagree": 0}, "on_each_pair's_order": {"agree": 2, "disagree": 0, "too_close_to_tell": 1}, "mean_difference": -0.07, "mean_absolute_difference_as_percent_of_the_mean_size": 2.4, "mean_absolute_difference_in_changes_between_members_as_percent_of_their_mean_size": 25.0}, "rev-vdW-DF2 against r²SCAN+rVV10": {"on_each_member's_sign": {"agree": 3, "disagree": 0}, "on_each_pair's_order": {"agree": 2, "disagree": 0, "too_close_to_tell": 1}, "mean_difference": -0.17, "mean_absolute_difference_as_percent_of_the_mean_size": 5.8, "mean_absolute_difference_in_changes_between_members_as_percent_of_their_mean_size": 50.0}, "RPBE against r²SCAN+rVV10": {"on_each_member's_sign": {"agree": 3, "disagree": 0}, "on_each_pair's_order": {"agree": 2, "disagree": 0, "too_close_to_tell": 1}, "mean_difference": -0.0633, "mean_absolute_difference_as_percent_of_the_mean_size": 2.2, "mean_absolute_difference_in_changes_between_members_as_percent_of_their_mean_size": 37.5}, "ωB97M-V on a cluster against r²SCAN+rVV10": {"on_each_member's_sign": {"agree": 2, "disagree": 0}, "on_each_pair's_order": {"agree": 0, "disagree": 0, "too_close_to_tell": 1}, "mean_difference": 0.165, "mean_absolute_difference_as_percent_of_the_mean_size": 5.6, "mean_absolute_difference_in_changes_between_members_as_percent_of_their_mean_size": null}}}, {"quantity": "the largest rise on the whole way from the reactants to the products, any desorption included, in eV", "methods_and_checks": ["Plane-wave PAW DFT on slabs in the DFT code, with no zero-point terms. A learned potential proposed the structures, r²SCAN+rVV10 converged them, and any other method is a single point on those. This sort of step hasn't been checked against measurements. Where 17 of our saddles' energies from the gas were set against experiments, mostly for small molecules on silicon and metals, r²SCAN+rVV10 was off by 0.38 eV on average (70% of their mean size), and too low in 16. On the same structures the error was 0.30 eV (55%) in rev-vdW-DF2, 0.28 eV (51%) in RPBE. RPBE has no dispersion term, so can put a state that dispersion binds, as it does a large adsorbed molecule, far too high. The methods' agreement is therefore also counted without it. A value “on a cluster” is a hybrid's on the slab, corrected to the named method on a cluster that is cut from it, and so isn't independent of that hybrid's."], "members": [{"member": "(001)-2×1 with rebonded SB steps, at two neighbouring rebonded atoms at a step's foot (Si–SiH₂CH₃ and Si–H)", "note": "Its own record lists a doubt.", "r²SCAN+rVV10": 2.95, "HSE06-D3(BJ)": 2.89, "rev-vdW-DF2": 2.76, "RPBE": 2.9, "ωB97M-V on a cluster": 3.12}, {"member": "(001)-2×1 with unrebonded SB steps, at two neighbouring atoms of a step's edge (Si–SiH₂CH₃ and Si–H)", "note": "Its own record lists a doubt.", "r²SCAN+rVV10": 2.93, "HSE06-D3(BJ)": 2.85, "rev-vdW-DF2": 2.78, "RPBE": 2.87, "ωB97M-V on a cluster": 3.09}, {"member": "(001)-2×1, at the two atoms of one dimer (Si–SiH₂CH₃ and Si–H)", "note": "Its own record lists a doubt.", "r²SCAN+rVV10": 2.87, "CCSD(T) on a cluster": 3.1, "HSE06-D3(BJ)": 2.8, "rev-vdW-DF2": 2.7, "RPBE": 2.79, "ωB97M-V": 3.06}], "agreement": {"margin": 0.03, "all methods but RPBE and ωB97M-V on a cluster and CCSD(T) on a cluster": {"on_each_member's_sign": {"agree": 3, "disagree": 0}, "on_each_pair's_order": {"agree": 2, "disagree": 0, "too_close_to_tell": 1}}, "all methods": {"on_each_member's_sign": {"agree": 3, "disagree": 0}, "on_each_pair's_order": {"agree": 2, "disagree": 0, "too_close_to_tell": 1}}, "HSE06-D3(BJ) against r²SCAN+rVV10": {"on_each_member's_sign": {"agree": 3, "disagree": 0}, "on_each_pair's_order": {"agree": 2, "disagree": 0, "too_close_to_tell": 1}, "mean_difference": -0.07, "mean_absolute_difference_as_percent_of_the_mean_size": 2.4, "mean_absolute_difference_in_changes_between_members_as_percent_of_their_mean_size": 25.0}, "rev-vdW-DF2 against r²SCAN+rVV10": {"on_each_member's_sign": {"agree": 3, "disagree": 0}, "on_each_pair's_order": {"agree": 2, "disagree": 0, "too_close_to_tell": 1}, "mean_difference": -0.17, "mean_absolute_difference_as_percent_of_the_mean_size": 5.8, "mean_absolute_difference_in_changes_between_members_as_percent_of_their_mean_size": 50.0}, "RPBE against r²SCAN+rVV10": {"on_each_member's_sign": {"agree": 3, "disagree": 0}, "on_each_pair's_order": {"agree": 2, "disagree": 0, "too_close_to_tell": 1}, "mean_difference": -0.0633, "mean_absolute_difference_as_percent_of_the_mean_size": 2.2, "mean_absolute_difference_in_changes_between_members_as_percent_of_their_mean_size": 37.5}, "ωB97M-V on a cluster against r²SCAN+rVV10": {"on_each_member's_sign": {"agree": 2, "disagree": 0}, "on_each_pair's_order": {"agree": 0, "disagree": 0, "too_close_to_tell": 1}, "mean_difference": 0.165, "mean_absolute_difference_as_percent_of_the_mean_size": 5.6, "mean_absolute_difference_in_changes_between_members_as_percent_of_their_mean_size": null}}}, {"quantity": "the reaction energy, in eV", "methods_and_checks": ["Plane-wave PAW DFT on slabs in the DFT code, with no zero-point terms. A learned potential proposed the structures, r²SCAN+rVV10 converged them, and any other method is a single point on those. This sort of step hasn't been checked against measurements. Where 17 of our saddles' energies from the gas were set against experiments, mostly for small molecules on silicon and metals, r²SCAN+rVV10 was off by 0.38 eV on average (70% of their mean size), and too low in 16. On the same structures the error was 0.30 eV (55%) in rev-vdW-DF2, 0.28 eV (51%) in RPBE. RPBE has no dispersion term, so can put a state that dispersion binds, as it does a large adsorbed molecule, far too high. The methods' agreement is therefore also counted without it. A value “on a cluster” is a hybrid's on the slab, corrected to the named method on a cluster that is cut from it, and so isn't independent of that hybrid's."], "members": [{"member": "(001)-2×1 with rebonded SB steps, at two neighbouring rebonded atoms at a step's foot (Si–SiH₂CH₃ and Si–H)", "note": "Its own record lists a doubt.", "r²SCAN+rVV10": 0.99, "HSE06-D3(BJ)": 0.99, "rev-vdW-DF2": 0.88, "RPBE": 0.63}, {"member": "(001)-2×1 with unrebonded SB steps, at two neighbouring atoms of a step's edge (Si–SiH₂CH₃ and Si–H)", "note": "Its own record lists a doubt.", "r²SCAN+rVV10": 0.94, "HSE06-D3(BJ)": 0.94, "rev-vdW-DF2": 0.85, "RPBE": 0.47}, {"member": "(001)-2×1, at the two atoms of one dimer (Si–SiH₂CH₃ and Si–H)", "note": "Its own record lists a doubt.", "r²SCAN+rVV10": 1.11, "HSE06-D3(BJ)": 1.16, "rev-vdW-DF2": 1.07, "RPBE": 0.82, "ωB97M-V": 1.29}], "agreement": {"margin": 0.03, "all methods but RPBE": {"on_each_member's_sign": {"agree": 3, "disagree": 0}, "on_each_pair's_order": {"agree": 2, "disagree": 0, "too_close_to_tell": 1}}, "all methods": {"on_each_member's_sign": {"agree": 3, "disagree": 0}, "on_each_pair's_order": {"agree": 2, "disagree": 0, "too_close_to_tell": 1}}, "HSE06-D3(BJ) against r²SCAN+rVV10": {"on_each_member's_sign": {"agree": 3, "disagree": 0}, "on_each_pair's_order": {"agree": 3, "disagree": 0}, "mean_difference": 0.0167, "mean_absolute_difference_as_percent_of_the_mean_size": 1.6, "mean_absolute_difference_in_changes_between_members_as_percent_of_their_mean_size": 29.4}, "rev-vdW-DF2 against r²SCAN+rVV10": {"on_each_member's_sign": {"agree": 3, "disagree": 0}, "on_each_pair's_order": {"agree": 2, "disagree": 0, "too_close_to_tell": 1}, "mean_difference": -0.08, "mean_absolute_difference_as_percent_of_the_mean_size": 7.9, "mean_absolute_difference_in_changes_between_members_as_percent_of_their_mean_size": 41.2}, "RPBE against r²SCAN+rVV10": {"on_each_member's_sign": {"agree": 3, "disagree": 0}, "on_each_pair's_order": {"agree": 3, "disagree": 0}, "mean_difference": -0.373, "mean_absolute_difference_as_percent_of_the_mean_size": 36.8, "mean_absolute_difference_in_changes_between_members_as_percent_of_their_mean_size": 105.9}}}]}